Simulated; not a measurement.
{"formula": "HgMoCl5", "space_group": "P-1", "property": "refractive index and optical absorption", "method": {"name": "r²SCAN+U+rVV10 by independent particles, moved to HSE06's gap, without excitons, local fields, phonons or spin–orbit coupling", "program": "dft", "known_error": "We have no test on magnets, and in our tests on 54 other crystals with direct gaps over 1.2 eV, it missed the refractive index measured below the gap by 3% on average."}, "notes": ["In a magnet one shift for all transitions is crude, and those within an ion's own shell, which colour many such crystals, are missing. Local fields would lower the index and the absorption most for light polarised perpendicular to its chains. If p, d or f levels of Hg form a band edge, spin–orbit coupling mixes them, which can brighten a weak or forbidden transition, though not one that parity forbids, and can shrink the spread between polarisations.", "Spin–orbit coupling, which is left out, may change the gap and this spectrum.", "The onsets share the error of HSE06's gap. In our one test on a magnet of a 4d or 5d metal HSE06's gap was about 2 eV wider than the measured one, and in 44 magnetic insulators of 3d metals it missed by 0.7 eV on average.", "Coordinates of k are in the reciprocal axes of the conventional cell.", "The remaining notes are on the crystal's structure and ground state.", "r²SCAN+U+rVV10 can choose the wrong magnetic order, or give one to a crystal that really has none."], "caution": "The crystal's structure or ground state is in some doubt; see the notes after the results.", "structure": {"cell": {"a": 6.238, "b": 7.177, "c": 9.679, "alpha": 82.14, "beta": 67.66, "gamma": 81.05}, "sites": [["Hg", "2i", 0.2115, 0.4063, 0.5972], ["Mo", "1a", 0, 0, 0], ["Mo", "1d", 0.5, 0, 0], ["Cl", "2i", -0.0175, 0.7666, 0.4936], ["Cl", "2i", 0.1457, 0.2164, 0.1128], ["Cl", "2i", 0.2415, 0.7442, 0.0909], ["Cl", "2i", 0.3725, 0.0299, 0.7835], ["Cl", "2i", 0.4094, 0.5477, 0.707]], "relaxed_in": "r²SCAN+U+rVV10 (U = 2.7 eV on Mo)", "starting_structure": "a calculated one from the Alexandria database"}, "values": {"refractive_index_at_long_wavelengths": 1.97, "electronic_permittivity": 3.87, "refractive_index_at_589_nm": 2.04, "refractive_index_at_589_nm_by_polarisation": {"at 39° from c": 1.93, "at 36° from b": 1.96, "at 24° from a": 2.22}, "birefringence_at_long_wavelengths": 0.249, "birefringence_at_589_nm": 0.289, "abbe_number": 17, "onset_of_direct_absorption_at_1_per_μm_eV": 3.56, "onset_above_band_gap_eV": 0.3, "onset_of_direct_absorption_at_10_per_μm_eV": 3.89, "direct_absorption_at_589_nm_per_μm": 0, "efficiency_of_an_ideal_solar_cell_0.5_μm_thick_by_direct_absorption_percent": 1.1}, "ground_state": {"method": "r²SCAN+U+rVV10", "program": "dft", "energy_above_hull_meV_per_atom": 64, "magnetic_order": "ferrimagnetic"}, "notes_on_the_results": {"notes": ["Every transition is moved down by 0.20 eV, which makes the least direct gap 3.32 eV, as in HSE06. The band gap in HSE06 is 3.26 eV, and without a phonon or the flip of a spin nothing is absorbed between the two.", "The transition across r²SCAN+U+rVV10's least direct gap, at the zone-boundary point k = (0, 0, 0.5), is forbidden or nearly so: its Kane energy 2|p|²/m is under 0.01 eV. The first transition at that point whose mean Kane energy is 1 eV or more lies 0.51 eV higher.", "Some polarisation reaches 1 per μm at 3.55 eV, and at 3.68 eV all of them do, a spread of 0.13 eV. The first polarisation lies at 3° from a and the last nearly perpendicular to the ab plane, 89° apart.", "Up to 10 eV, the mean ε₂, smoothed by 0.1 eV, has peaks of 5.7 at 6.4 eV and 3.8 at 7.5 eV.", "The remaining notes are on the crystal's structure and ground state.", "Started from a learned potential's guess instead, DFT relaxes the crystal into another form, with space group C2/m and 27.50 Å³ per atom, which is 5 meV per atom lower, and which the energy above the hull doesn't count.", "Its opposed Mo moments are equal, as in an antiferromagnet, and it counts as ferrimagnetic only because no symmetry relates their sites.", "In rougher runs, whose k-points may differ, another magnetic order lies only 2.6 meV per Mo above the one that is given, and has a gap in r²SCAN+U+rVV10 that is about 0.4 eV narrower.", "A U works against bonds between atoms of Mo or W, and favours moments in their place. In this crystal, atoms of Mo or W have moments, and their polyhedra share edges or faces. Not all such neighbours really bond. But if these do, their moments, their couplings and the gap may be false, and a form with shorter bonds may be more stable.", "The gap in r²SCAN+U+rVV10 may be too narrow, but a U on Mo or W can also open a gap in a crystal that is really a metal."]}, "run_times": {"this_property": ["HSE06 single point with band energies (14 atoms, 18 k-points, bands at 7 k-points, spin-polarised): 47 s on 16 vCPUs (Intel Xeon).", "PBEsol+U single point (14 atoms, 6 k-points, spin-polarised): 12 s on 4 vCPUs (Intel Xeon).", "HSE06 single point (14 atoms, 18 k-points, spin-polarised): 32 s on 16 vCPUs (Intel Xeon).", "r²SCAN+U+rVV10 single point with independent-particle optics (14 atoms, 96 k-points, 150 bands, k·p interpolation between the k-points, spin-polarised): 2.9 min on 16 vCPUs (Intel Xeon).", "r²SCAN+U+rVV10 single point with independent-particle optics (14 atoms, 96 k-points, 1 k-point for the optics, 45 empty bands, spin-polarised): 71 s on 16 vCPUs (Intel Xeon).", "Together these used 87 vCPU-minutes."]}}